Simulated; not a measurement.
{"formula": "CaMnGe", "space_group": "P4/nmm", "property": "Bader charges", "method": {"name": "r²SCAN, with Bader's analysis of the density", "program": "our DFT code", "known_error": "In our tests on over 100 crystals, our DFT code's and VASP's mean charges of an element differed by 0.01 e in the median, and by about 0.3 e at most, in perchlorates, where our DFT code's match a calculation with all the electrons."}, "notes": ["A Bader charge is not an oxidation state: in a salt it's usually smaller, and in an alloy it also counts how the atoms share the space.", "Our own script averages the atoms' charges, and gives any maximum of the density on a bond between two like atoms of a non-metal or metalloid to those atoms.", "The remaining notes are on the crystal's structure and ground state.", "r²SCAN can choose the wrong magnetic order, or give one to a crystal that really has none."], "caution": "The crystal's structure or ground state is in some doubt; see the notes after the results.", "structure": {"origin_choice": 2, "cell": {"a": 4.24, "c": 7.129}, "sites": [["Ca", "2c", 0.25, 0.25, 0.3333], ["Mn", "2a", 0.75, 0.25, 0], ["Ge", "2c", 0.25, 0.25, 0.782]], "relaxed_in": "r²SCAN", "starting_structure": "a measured one from the Crystallography Open Database"}, "values": {"mean_charges_e": {"Ca": 1.36, "Mn": 0.42, "Ge": -1.78}, "mean_basin_volumes_Å3": {"Ca": 15.0, "Mn": 15.3, "Ge": 33.7}}, "ground_state": {"method": "r²SCAN", "program": "our DFT code", "energy_above_hull_meV_per_atom": 0, "magnetic_order": "antiferromagnetic"}, "notes_on_the_results": {"notes": ["The remaining notes are on the crystal's structure and ground state.", "Calculated moments can open a gap as narrow as this crystal's in one that is really a metal, as r²SCAN's do in TaSe₂, though a real gap may also be wider."]}, "run_times": {"this_property": ["Our DFT code, r²SCAN single point with Bader charges (12 atoms, 324 k-points, spin-polarised): 13 s on 16 vCPUs (AMD EPYC)."]}}